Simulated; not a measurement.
{"formula": "K2Na2NpO4", "space_group": "C2/m", "property": "relaxed structure and formation energy", "method": {"name": "r²SCAN", "program": "dft", "known_error": "On compounds of Pa to Cm in our tests, with or without rVV10, it missed over 50 measured formation enthalpies by 0.07 to 0.08 eV per atom and 147 volumes by 2.2% on average."}, "notes": ["A learned potential took the relaxation's first steps, and DFT finished it. No distortion of lower symmetry was looked for, except any that an order of spins or orbitals brings, so the crystal may be unstable against one.", "The values with spin–orbit coupling rest on a further run, with no atom moved and the spins started along c. All the others leave it out. With Pa to Cm we haven't tested the coupling's effect on the formation energy against measurement, and it can differ much between functionals and between programs.", "The hull is built from a list of measured and predicted phases of these elements, in the same method. Most of those were relaxed by a learned potential and then loosely by DFT, which in a few left the potential's cell as it was.", "In our tests the cohesive energies of Th to Cm missed by up to 1 eV per atom.", "A label such as O1 counts that element's sites, in the structure's order.", "The formation energy is relative to bcc K, bcc Na, α-Np and O₂ molecules.", "Our list of phases has no other structure of this formula, so none was compared.", "A partly filled 5f shell has several states in r²SCAN, and a calculation can end in one that is up to 0.1 eV per atom above the lowest, with another gap and another ranking of the magnetic orders.", "The moments on neptunium are the spins alone, without the orbital moment, which opposes the spin and is usually as large or larger. The real moments on neptunium, and their order, may be quite different, or they may vanish.", "Neptunium has no stable isotope, so this crystal is radioactive.", "Its gap is called direct or indirect in the zone of the magnetic cell, which is twice as large as the crystal's primitive cell and folds its bands. r²SCAN puts the filled 5f levels of neptunium too high and the empty ones too low, so the real gap may be much wider than r²SCAN's, as it was by 1.5 to 2 eV in our tests of three dioxides.", "Its two gaps alone don't show whether spin–orbit coupling has inverted the bands.", "With spin–orbit coupling a gap in r²SCAN is usually too narrow, unless the bands are inverted, so it needn't be nearer the real one than the gap without.", "r²SCAN can choose the wrong magnetic order, or give one to a crystal that really has none."], "caution": "Some of these results are doubtful; see the notes after them.", "structure": {"cell": {"a": 12.563, "b": 3.629, "c": 8.761, "beta": 127.15}, "sites": [["K", "4i", 0.1819, 0, 0.7927], ["Na", "4i", 0.3539, 0, 0.6133], ["Np", "2a", 0, 0, 0], ["O", "4i", 0.1969, 0, 0.2824], ["O", "4i", 0.4374, 0, 0.0998]], "relaxed_in": "r²SCAN", "before_relaxation": {"source": "a calculated one from the Alexandria database", "space_group": "C2/m", "cell": {"a": 12.829, "b": 3.548, "c": 9.033, "beta": 125.66}, "sites": [["K", "4i", 0.1846, 0, 0.7897], ["Na", "4i", 0.3745, 0, 0.6149], ["Np", "2a", 0, 0, 0], ["O", "4i", 0.1695, 0, 0.2593], ["O", "4i", 0.4313, 0, 0.08]]}}, "values": {"formation_energy_eV_per_atom": -2.197, "energy_above_hull_meV_per_atom": 41, "cohesive_energy_eV_per_atom": 4.37, "band_gap_eV": 0.4, "gap_is_direct": true, "least_direct_gap_eV": 0.4, "density_g_per_cm3": 4.44, "volume_Å3_per_atom": 17.69, "magnetic_order": "antiferromagnetic", "kind_of_order_is_decided_in_this_method": true, "net_moment_μB_per_formula_unit": 0.0, "formation_energy_with_spin_orbit_eV_per_atom": -2.197, "band_gap_with_spin_orbit_eV": 0.2, "dimensions_of_bonding": 3, "is_polar": false, "nearest_neighbours_Å": {"Np–O": 2.2, "Na–O": 2.29, "K–O": 2.67}, "neighbours": {"K": "5 O (1 at 2.67, 2 at 2.69 and 2 at 2.85 Å)", "Na": "4 O (3 at 2.29 and 1 at 2.32 Å) [NaO₄, with angles of 88, 105 and 157°]", "Np": "6 O (2 at 2.20 and 4 at 2.35 Å) [NpO₆ octahedron, angles 79 to 101°]", "O1": "1 Np at 2.20 Å, 3 Na (2 at 2.29 and 1 at 2.32 Å) and 2 K at 2.69 Å", "O2": "1 Na at 2.29 Å, 2 Np at 2.35 Å and 3 K (1 at 2.67 and 2 at 2.85 Å)"}, "shortest_distances_of_other_pairs_Å": {"Na–Na": 2.79, "Na–Np": 3.26, "K–Na": 3.35, "K–K": 3.45, "Np–Np": 3.63, "K–Np": 3.68}, "lowest_mixture_of_other_formulas": [{"formula": "Na3NpO4", "space_group": "Fmmm", "share_of_atoms": 0.593, "formation_energy_eV_per_atom": -2.541}, {"formula": "K3NpO4", "space_group": "P2/c", "share_of_atoms": 0.296, "formation_energy_eV_per_atom": -2.47, "structure_is_from": "Alexandria"}, {"formula": "K", "share_of_atoms": 0.111}], "energy_above_that_mixture_meV_per_atom": 41}, "notes_on_the_results": {"notes": ["Through its 4 O, Na shares edges with 2 Na and 2 Np, and corners with 2 Na (Na–O–Na 105°) and 1 Np. Through its 6 O, Np shares edges with 4 Na and 2 Np, and corners with 2 Na. That count leaves out K.", "Against the structure on which the magnetic orders were first compared, the lowest one's relaxation strains the crystal by up to 1.6% and shifts atoms by up to 0.13 Å."]}, "run_times": {"relaxation_and_ground_state": ["The learned potential PET-OMat, first guess at the structure, which DFT may not use (9 atoms): 7 s on 4 vCPUs (AMD EPYC).", "r²SCAN single point, 2 runs (9 atoms): 19 s (225 k-points, light settings) and 2.1 min (81 k-points, spin-polarised) on 4 vCPUs (Intel Xeon).", "r²SCAN single point, 16 runs (spin-polarised): from 24 s (9 atoms, 240 k-points, light settings) to 7.9 min (36 atoms, 72 k-points, light settings) on 16 vCPUs, summing to 26 min.", "r²SCAN single point (36 atoms, 72 k-points, spin-polarised, light settings): 12 min on 32 vCPUs (Intel Xeon).", "r²SCAN relaxation (9 atoms, 288 k-points, spin-polarised, 9 steps): 2.5 min on 16 vCPUs (Intel Xeon).", "r²SCAN relaxation (18 atoms, 150 k-points, spin-polarised, 9 steps): 12 min on 32 vCPUs (Intel Xeon).", "r²SCAN relaxation, with its SCF unconverged (18 atoms, 150 k-points, spin-polarised): 86 s on 16 vCPUs (AMD EPYC).", "r²SCAN single point with band energies, 3 runs (18 atoms, spin-polarised): from 91 s (36 k-points, bands at 13 k-points) to 6.5 min (140 k-points, bands at 22 k-points) on 16 vCPUs (Intel Xeon), summing to 13 min.", "r²SCAN+SOC single point with band energies, 2 runs (18 atoms, 36 k-points): 12 min (bands at 13 k-points) and 14 min (with a search for the band edges over many further k-points) on 16 vCPUs.", "Together these used 31 vCPU-hours."]}}